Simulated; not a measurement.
{"formula": "Zr3CN2", "space_group": "Immm", "property": "electric field gradients and quadrupole couplings", "method": {"name": "r²SCAN", "program": "dft", "known_error": "In our tests on 74 crystals, 83 quadrupole couplings of various elements lay typically 10% from the measured ones, and within 25% four times in five, though small ones can be far off."}, "notes": ["The gradients are for atoms at rest. Vzz is the tensor's principal value of largest size. A coupling is the size of eQVzz/h, for the isotope's tabulated quadrupole moment Q (Stone, IAEA, INDC(NDS)-0833, 2021). A site's number counts its element's sites in the structure's order."], "caution": "Some of these results are doubtful; see the notes after them.", "values": {"sites": {"Zr1": {"Vzz_1e21_V_per_m2": -8.49, "asymmetry": 0.05, "isotope": "91Zr", "quadrupole_coupling_size_MHz": 36.1, "highest_NQR_line_MHz": 10.8}, "Zr2": {"Vzz_1e21_V_per_m2": 3.59, "asymmetry": 0.11, "isotope": "91Zr", "quadrupole_coupling_size_MHz": 15.3, "highest_NQR_line_MHz": 4.57}, "C": {"Vzz_1e21_V_per_m2": 0.33, "asymmetry": 0.71}, "N": {"Vzz_1e21_V_per_m2": -0.4, "asymmetry": 0.38, "Vzz_axis": "along b (towards a neighbouring Zr)", "isotope": "14N", "quadrupole_coupling_size_MHz": 0.197, "highest_NQR_line_MHz": 0.167}}}, "structure": {"cell": {"a": 3.273, "b": 4.622, "c": 9.837}, "sites": [["Zr", "2a", 0, 0, 0], ["Zr", "4i", 0, 0, 0.3359], ["C", "2d", 0.5, 0, 0.5], ["N", "4j", 0.5, 0, 0.1656]], "relaxed_in": "r²SCAN", "starting_structure": "a calculated one from the Alexandria database"}, "ground_state": {"method": "r²SCAN", "program": "dft", "energy_above_hull_meV_per_atom": 0, "magnetic_order": "none"}, "notes_on_the_results": {"notes": ["At N, a coarser mesh of k-points changes the gradient by 19%.", "By Löwdin's projections, N's p orbital along the axis of Vzz holds 1.43 electrons, and the two across it 1.42 each on average. These counts move charge from anions to cations, so they compare only between sites with like neighbours, and to about 0.03 electron. In our tests an imbalance of under 0.2 electron followed the gradient poorly.", "At Zr1, Zr2 and C, a coarser mesh of k-points may change the gradient by up to a quarter, or by 0.04 × 10²¹ V/m² where it is small."]}, "run_times": {"this_property": ["r²SCAN single point with electric field gradients (6 atoms, 5,184 k-points): 12 s on 16 vCPUs (AMD EPYC).", "r²SCAN single point with electric field gradients (6 atoms, 2,560 k-points): 20 s on 4 vCPUs (AMD EPYC).", "r²SCAN single point (6 atoms, 1,125 k-points): 17 s on 4 vCPUs (AMD EPYC).", "Together these used 5.7 vCPU-minutes."]}}